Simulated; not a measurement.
{"formula": "La2Ni7", "space_group": "P6_3/mmc", "property": "orbital make-up of the electronic states", "method": {"name": "r²SCAN, with Löwdin's projections of the states", "program": "our DFT code", "known_error": "In our tests on 61 crystals, our DFT code and VASP agreed within 0.05 eV on a centre and 1 point on a share nine times in ten, but another choice of orbitals often changes a share by 10 to 60% of itself, and typically moves a centre by 0.1 eV, or by 0.3 for an early metal's d and 0.7 for a metal's p."}, "notes": ["Our DFT code projects the states on free atoms' orbitals, made orthogonal by Löwdin's method, and our own script averages over energy, so counts and shares are approximate.", "A shell's centre is the mean energy of the middle 80% of its filled states, over all its element's atoms, and its marks are the means around their 10% and 90% points. Its count includes its share of the bonds, so a formally empty shell has one too.", "Energies are from the Fermi level, and states are counted down to −12 eV, or −17 for La 5d. A shell may have gaps between its marks, so its centre is a mean and needn't be a level. Weight in a distant band can pull a mark far out, and the centre too.", "Densities of states are of both spins, and are converged to about 5%, except beside narrow peaks and in dips. Those at the Fermi level are averaged over about 0.1 eV, so beside a steep edge they take in its tail.", "The rest of the states lies in shells that aren't named, such as most elements' outer s, or in no orbital, as between the atoms. Most metals' empty p shells aren't projected on, so their neighbours' counts and shares take in part of that weight.", "The d shell of La is wide enough to take in part of the neighbours' states, so its weight in the filled states and at the Fermi level can be too high.", "The f shell of La is empty in the free atom, so its count is mixed in from other states, and its weight in the filled states and at the Fermi level depends much on the projection.", "The remaining notes are on the crystal's structure and ground state.", "r²SCAN can give a metal moments that are too large, or that the real one lacks, and can choose the wrong order."], "caution": "The crystal's structure or ground state is in some doubt; see the notes after the results.", "structure": {"cell": {"a": 4.99, "c": 24.479}, "sites": [["La", "4f", "1/3", "2/3", 0.0308], ["La", "4f", "1/3", "2/3", 0.174], ["Ni", "2a", 0, 0, 0], ["Ni", "4e", 0, 0, 0.1693], ["Ni", "4f", "1/3", "2/3", 0.6684], ["Ni", "6h", 0.833, 0.666, 0.25], ["Ni", "12k", 0.1659, 0.3318, 0.5881]], "relaxed_in": "r²SCAN", "starting_structure": "a measured one from the Crystallography Open Database"}, "values": {"filled_shells": {"La 5d": {"electrons_per_atom": 2.6, "centre_eV": -2.85, "lower_mark_eV": -5.0, "upper_mark_eV": -0.9}, "La 4f": {"electrons_per_atom": 0.3, "centre_eV": -1.86, "lower_mark_eV": -3.4, "upper_mark_eV": -0.6}, "Ni 3d": {"electrons_per_atom": 8.8, "centre_eV": -1.87, "lower_mark_eV": -3.3, "upper_mark_eV": -0.6}}, "states_at_the_fermi_level_per_eV_per_atom": 0.68, "mean_states_per_eV_per_atom_in_ranges_from_the_fermi_level": {"−1.5 to 0 eV": 2.0, "−0.3 to 0 eV": 0.72, "0 to 0.3 eV": 0.73, "0 to 1.5 eV": 0.64}, "shares_at_the_fermi_level_percent": {"Ni 3d": 74, "La 5d": 10, "La 4f": 1, "the rest": 14}, "states_at_the_fermi_level_per_eV_per_atom_of_its_element": {"La 5d": 0.31, "La 4f": 0.041, "Ni 3d": 0.65}}, "ground_state": {"method": "r²SCAN", "program": "our DFT code", "energy_above_hull_meV_per_atom": 0, "magnetic_order": "ferromagnetic", "kind_of_order_is_decided_in_this_method": false}, "notes_on_the_results": {"notes": ["Within 1.5 eV of the Fermi level the density of states, per eV and atom and averaged over about 0.1 eV, is highest (3.17) at −1.10 eV. Within 1.5 eV of the Fermi level it is lowest (0.45) at +0.55 eV.", "The remaining notes are on the crystal's structure and ground state.", "The magnetic order is undecided, since the lowest states are too close to rank with confidence."]}, "run_times": {"this_property": ["Our DFT code, r²SCAN single point with density of states (36 atoms, 192 k-points, 675-point k-mesh for the density of states, spin-polarised): 11 min on 16 vCPUs (Intel Xeon)."]}}